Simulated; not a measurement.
{"formula": "TlAsS2", "space_group": "P2_1/c", "property": "the gap's shift by zero-point motion and by warming, and its slope", "method": {"name": "the gap with temperature, starting from the crystal as relaxed in r²SCAN+rVV10", "program": "VASP 6.6.1; our DFT code; the learned potential PET-OMAD; the learned potential PET-MAD", "settings": {"functional": "r2SCAN"}, "run_in": "r²SCAN", "in_general": "Second-order perturbation theory (Allen, Heine and Cardona, non-adiabatic) shifts the ground state's band edges by PBEsol's or r²SCAN's harmonic phonons, corrected for long polar waves. Thermal expansion comes from a learned potential, which relaxes the crystal itself, and its effect from the ground state's method. Anharmonicity, spin–orbit coupling and excitons are omitted. PBE's zero-point shifts mostly lie within 25% of measured ones (Miglio and others, 2020), and slopes are usually too gentle. A run that names no functional takes r²SCAN where the tool allows that for the crystal, and otherwise PBEsol. In our tests on 15 crystals, r²SCAN's zero-point shifts were 40% over measured ones at the median. PBEsol's shifts are ABINIT's or Quantum ESPRESSO 7.5's, with our own pseudopotentials. r²SCAN's are VASP's, from displaced supercells. Our scripts join the sums and work out α, the expansion, supercells' force constants and, outside ABINIT, the longest waves."}, "values": {"zero-point_shift_of_the_gap_with_r²SCAN's_phonons_in_meV": null, "shift_of_the_gap_at_300_K_from_the_static_crystal's_with_r²SCAN's_phonons_in_meV": null, "change_of_the_gap_with_temperature_near_300_K_with_r²SCAN's_phonons_in_meV/K": null, "change_of_the_gap_with_temperature_near_300_K_at_a_fixed_lattice_with_r²SCAN's_phonons_in_meV/K": -0.758, "zero-point_shift_of_the_gap_at_a_fixed_lattice_with_r²SCAN's_phonons_in_meV": -126, "shift_of_the_gap_at_300_K_at_a_fixed_lattice_with_r²SCAN's_phonons_in_meV": -295, "band_gap_at_300_K_with_r²SCAN's_phonons_in_eV": null, "Fröhlich_coupling_α_of_the_more_strongly_coupled_carrier_with_r²SCAN's_phonons": 1.9}, "structure": {"cell": {"a": 6.097, "b": 11.36, "c": 12.3, "beta": 104.65}, "sites": [["Tl", "4e", 0.165, 0.1864, 0.0539], ["Tl", "4e", 0.2677, 0.5572, 0.8992], ["As", "4e", 0.2244, 0.6648, 0.1941], ["As", "4e", 0.4635, 0.0886, 0.8632], ["S", "4e", 0.1874, 0.5577, 0.6497], ["S", "4e", 0.2679, 0.0388, 0.681], ["S", "4e", 0.2788, 0.6851, 0.3754], ["S", "4e", 0.421, 0.2109, 0.3319]], "relaxed_in": "r²SCAN+rVV10", "starting_structure": "a measured one from the Crystallography Open Database"}, "notes_on_the_results": {"notes": ["The gap with temperature, by the non-adiabatic theory of Allen, Heine and Cardona in VASP, with r²SCAN's electrons and harmonic phonons in the ground state's own cell. Between the ground state's band edges this calculation has a gap of 1.78 eV.", "At a fixed lattice, zero-point motion moves the valence edge (at a point near k = (0.42, 0.04, −0.42)) by +60 meV and the conduction edge (at Γ) by −66, and so the gap by −126. At 300 K these are +160, −135 and −295 meV.", "For comparison, the long-range field of polar phonons alone would bind a hole by 38 meV (α = 1.9, with ⟨√m⟩² = 1.2 electron masses), and an electron by 30 meV (α = 1.5, with ⟨√m⟩² = 0.71 electron masses). That is Fröhlich's αħω, with ε∞ = 7.7, ε₀ = 15.6 and a mean polar phonon of 20 meV. The Born charges and ε∞ are by perturbation theory in our DFT code, with r²SCAN.", "The phonons' mean energy is 20 meV. The atoms' root mean square displacements along one axis at 0 and 300 K are, in pm: S 6.1 and 15.3; As 4.9 and 14.5; Tl 4.6 and 16.8.", "The thermal expansion is by the quasi-harmonic approximation to first order, in the learned potential PET-OMAD, on a structure that the potential relaxed and DFT didn't. Put on the ground state's own cell, it changes the volume by +0.17% at 0 K and +0.72% at 300 K, by which temperature it has changed a by −0.75%, b by +0.28% and c by +1.34%. In r²SCAN+rVV10 that moves the gap by +3 and −5 meV, with a slope of −0.010 meV/K near 300 K. A second learned potential, PET-MAD, gives its own expansion, likewise of a structure that it relaxed, by which the gap in r²SCAN+rVV10 moves by +13 and +78 meV, with a slope of +0.237 meV/K. The two potentials differ too much for either to be trusted.", "At a fixed lattice, the gap changes by −0.758 meV/K near 300 K. With the expansion's +3 and −5 meV, its shifts at 0 and 300 K would be −123 and −300 meV, with a slope of −0.768 meV/K, but those totals count as no value.", "The phonons were calculated in one supercell, of 64 atoms and with one wave vector for its electrons, and interpolated to a mesh of 14×8×6, with a correction for longer polar waves. Halving that mesh moves the shifts at 0 and 300 K by 17 and 5 meV, and the slope by 0.05 meV/K. The sum's broadening, of 20 meV, makes the polar phonons' part of the slope a tenth or two too steep. The valence edge's shift was taken 0.06 Å⁻¹ from it, at the nearest point that the sums' meshes hold, which makes it less sure. A few long sound waves come out imaginary or next to zero from the interpolation, and the imaginary ones are left out. Spin–orbit coupling is left out, which with Tl can change an edge and its shift."]}, "run_times": {"this_calculation": ["Our DFT code, r²SCAN single point (32 atoms, 20 k-points): 7 s on 16 vCPUs (AMD EPYC).", "Our DFT code, r²SCAN DFPT permittivity and Born charges with their ground state (32 atoms, 20 k-points, further k-points of its own for the field's response): 4.8 min on 16 vCPUs (Intel Xeon).", "The learned potential PET-OMAD, relaxation, and quasi-harmonic phonons in supercells (32-atom unit cell): 4.7 min on 16 vCPUs (Intel Xeon).", "Our DFT code, r²SCAN+rVV10 single point, 7 runs (32 atoms, 54 k-points): 14 to 33 s each on 16 vCPUs, summing to 2.6 min.", "Our DFT code, r²SCAN+rVV10 single point with band energies, 13 runs (32 atoms, 12 k-points): from 13 s (bands at 15 k-points) to 38 s (bands at 25 k-points) on 16 vCPUs, summing to 4.4 min.", "The learned potential PET-MAD, relaxation, and quasi-harmonic phonons in supercells (32-atom unit cell): 6.0 min on 16 vCPUs (Intel Xeon)."]}}